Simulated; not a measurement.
{"formula": "La2Zn2Sn", "space_group": "Cmmm", "property": "orbital make-up of the electronic states", "method": {"name": "r²SCAN, with Löwdin's projections of the states", "program": "our DFT code", "known_error": "In our tests on 61 crystals, our DFT code and VASP agreed within 0.05 eV on a centre and 1 point on a share nine times in ten, but another choice of orbitals often changes a share by 10 to 60% of itself, and typically moves a centre by 0.1 eV, or by 0.3 for an early metal's d and 0.7 for a metal's p."}, "notes": ["Our DFT code projects the states on free atoms' orbitals, made orthogonal by Löwdin's method, and our own script averages over energy, so counts and shares are approximate.", "A shell's centre is the mean energy of the middle 80% of its filled states, over all its element's atoms, and its marks are the means around their 10% and 90% points. Its count includes its share of the bonds, so a formally empty shell has one too.", "In our tests against measurement (in arXiv:1505.05245 and arXiv:2007.11150), r²SCAN put the d states of Zn and Cd 1.6 to 3.2 eV too high.", "Energies are from the Fermi level, and states are counted down to −12 eV, or −17 for La 5d, Zn 3d, Sn 5s and Sn 5p. A shell may have gaps between its marks, so its centre is a mean and needn't be a level. Weight in a distant band can pull a mark far out, and the centre too.", "Densities of states are of both spins, and are converged to about 5%, except beside narrow peaks and in dips. Those at the Fermi level are averaged over about 0.1 eV, so beside a steep edge they take in its tail.", "The rest of the states lies in shells that aren't named, such as most elements' outer s, or in no orbital, as between the atoms. Most metals' empty p shells aren't projected on, so their neighbours' counts and shares take in part of that weight.", "The d shell of La is wide enough to take in part of the neighbours' states, so its weight in the filled states and at the Fermi level can be too high.", "The f shell of La is empty in the free atom, so its count is mixed in from other states, and its weight in the filled states and at the Fermi level depends much on the projection.", "These states are calculated without spin–orbit coupling, which would split Sn 5p."], "structure": {"cell": {"a": 4.433, "b": 13.51, "c": 4.286}, "sites": [["La", "4i", 0, 0.1168, 0], ["Zn", "4j", 0, 0.2944, 0.5], ["Sn", "2c", 0.5, 0, 0.5]], "relaxed_in": "r²SCAN", "starting_structure": "a calculated one from the Alexandria database"}, "values": {"filled_shells": {"La 5d": {"electrons_per_atom": 2.5, "centre_eV": -1.69, "lower_mark_eV": -5.8, "upper_mark_eV": -0.2}, "La 4f": {"electrons_per_atom": 0.2, "centre_eV": -1.13, "lower_mark_eV": -4.2, "upper_mark_eV": -0.1}, "Zn 3d": {"electrons_per_atom": 9.9, "centre_eV": -7.29, "lower_mark_eV": -7.7, "upper_mark_eV": -6.9}, "Sn 5s": {"electrons_per_atom": 1.4, "centre_eV": -7.2, "lower_mark_eV": -8.1, "upper_mark_eV": -4.1}, "Sn 5p": {"electrons_per_atom": 3.1, "centre_eV": -1.75, "lower_mark_eV": -4.0, "upper_mark_eV": -0.6}}, "states_at_the_fermi_level_per_eV_per_atom": 0.71, "mean_states_per_eV_per_atom_in_ranges_from_the_fermi_level": {"−1.5 to 0 eV": 0.75, "−0.3 to 0 eV": 0.83, "0 to 0.3 eV": 0.64, "0 to 1.5 eV": 0.63}, "shares_at_the_fermi_level_percent": {"La 5d": 68, "La 4f": 6, "Sn 5p": 6, "Zn 3d": 1, "Sn 5s": 1, "the rest": 19}, "states_at_the_fermi_level_per_eV_per_atom_of_its_element": {"La 5d": 1.2, "La 4f": 0.11, "Zn 3d": 0.012, "Sn 5s": 0.023, "Sn 5p": 0.21}}, "ground_state": {"method": "r²SCAN", "program": "our DFT code", "energy_above_hull_meV_per_atom": 46, "magnetic_order": "none"}, "notes_on_the_results": {"notes": ["Within 1.5 eV of the Fermi level the density of states, per eV and atom and averaged over about 0.1 eV, is highest (1.07) at the upper end of that range. Within 1.5 eV of the Fermi level it is lowest (0.44) at +0.80 eV."]}, "run_times": {"this_property": ["Our DFT code, r²SCAN single point with density of states (5 atoms, 648 k-points, 3,840-point k-mesh for the density of states): 21 s on 16 vCPUs (AMD EPYC)."]}}